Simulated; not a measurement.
{"formula": "Pb3GeO5", "space_group": "P2_1", "property": "point defect", "of": {"defect": "F on O's site", "site": ["O", "2a", 0.1248, 0.6936, 0.8933]}, "method": {"name": "HSE06 supercell at one k-point, with the atoms held where r²SCAN left them after a search in PBEsol, and corrected for its size", "program": "VASP 6.6.1, with our DFT code for the band gap and the permittivities, and pydefect 0.10.1 for the correction"}, "notes": ["Only the nearest neighbours are listed, so longer bonds may be left out.", "In such a compound of Pb, HSE06's gap may be too wide as well as too narrow, and the levels' depths err with it.", "The remaining notes are on the crystal's structure and ground state.", "The gap in r²SCAN is typically 20 to 30% too narrow, by our tests.", "With spin–orbit coupling a gap in r²SCAN is usually too narrow, so it needn't be nearer the real one than the gap without."], "caution": "The crystal's structure or ground state is in some doubt; see the notes after the results.", "values": {"host_band_gap_eV": 3.31, "stable_charges": [1, -1], "transition_levels": [{"charges": "+1/-1", "above_valence_band_eV": 2.88, "below_conduction_band_eV": 0.43}]}, "structure": {"cell": {"a": 5.314, "b": 10.552, "c": 5.543, "beta": 93.17}, "sites": [["Pb", "2a", 0.0058, 0, 0.019], ["Pb", "2a", 0.0146, 0.7332, 0.4953], ["Pb", "2a", 0.476, 0.2487, 0.0526], ["Ge", "2a", 0.4758, 0.0082, 0.5536], ["O", "2a", 0.1248, 0.6936, 0.8933], ["O", "2a", 0.2, 0.5434, 0.4029], ["O", "2a", 0.3332, 0.0691, 0.8109], ["O", "2a", 0.3296, 0.0904, 0.3058], ["O", "2a", 0.4265, 0.8446, 0.5323]], "relaxed_in": "r²SCAN", "starting_structure": "a measured one from the Crystallography Open Database"}, "ground_state": {"method": "r²SCAN", "program": "our DFT code", "energy_above_hull_meV_per_atom": 0, "magnetic_order": "none"}, "notes_on_the_results": {"notes": ["Charges from +1 to −1 were calculated, in a supercell of 72 atoms whose images lie 11.1 Å apart. There, at one mean-value k-point, away from Γ, VASP relaxed 14 defect structures with PBEsol, and then, with r²SCAN, the best at each charge that the defect held. A relaxation stops, often at its first step in the second functional, once it is predicted to gain under 4 meV more in the first or 8 meV in the second, and that gain is counted. One that runs out of steps may have up to 50 meV left. The size correction (after Kumagai and Oba) uses a static permittivity of 12 to 28 by axis. Of three sites it is on the one that is lowest at a charge of +1, by 0.47 and 0.52 eV in PBEsol. Its other charges were started only there, and on another site its levels may differ. Of the five sites that O has, only three were calculated.", "VASP then ran HSE06 on three of the defect's structures and on the perfect cell, with the atoms held. Those are the states that were stable in r²SCAN or might become so, and the hybrid hasn't tested any other charge. The valence-band top is the perfect cell's highest level, moved by r²SCAN's step from its k-point to the true top, and the gap of 3.3 eV is HSE06's by our DFT code. These values leave out spin–orbit coupling, which narrows the ground state's gap by 0.17 eV.", "As the Fermi level rises through the gap, the defect's charge goes from +1 to −1. (+1/−1) lies 2.88 eV above the valence-band top and 0.43 eV below the conduction-band bottom. It takes more than one electron at once (negative U), and there the charge 0 lies 0.29 eV higher.", "Counting from the valence-band top, the study from r²SCAN's energies, in the same gap, has (+1/−1) at 2.84 eV.", "At a charge of +1, it has 3 Pb at 2.34 to 2.55 Å and 1 O at 2.77 Å, where O had 3 Pb at 2.20 to 2.29 Å and 1 O at 2.82 Å. At a charge of −1, it has 5 Pb at 2.42 to 2.79 Å and 2 O at 2.79 to 2.89 Å, where O had 3 Pb at 2.20 to 2.29 Å (of which 1 Pb is now 3.35 Å away), and lies 1.3 Å off the site.", "The remaining notes are on the crystal's structure and ground state.", "Learned potentials relaxed some other structures of this formula and put them higher, and DFT didn't calculate them, so one may still be lower."], "on_the_method": {"known_error": "Twenty donors' levels were 0.13 eV from measured ones on average, but the eight deeper than 0.1 eV were 0.3 off and the worst 1.2."}}, "run_times": {"this_property": ["Our DFT code, r²SCAN single point (18 atoms, 36 k-points): 20 s on 4 vCPUs (Intel Xeon 6975P-C).", "Our DFT code, HSE06 single point with band energies (18 atoms, 45 k-points, bands at 2 k-points): 2.7 min on 16 vCPUs (AMD EPYC).", "Our DFT code, r²SCAN single point with band energies (18 atoms, 64 k-points, bands at 4 k-points): 16 s on 4 vCPUs (AMD EPYC).", "Our DFT code, r²SCAN DFPT Γ-point phonons, permittivity and Born charges with their ground state (18 atoms, 48 k-points, further k-points of its own for the field's response): 83 s on 16 vCPUs (AMD EPYC).", "pydefect, finite-size charge corrections, 15 runs: 2 to 5 s each on 4 vCPUs, summing to 36 s.", "Its runs, timed or not, include those on the perfect crystal, and the semilocal search for the defect's structures."]}}